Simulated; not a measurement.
{"material": "amorphous AlBO₃ on GaN", "family": "amorphous insulators on GaN and silicon carbide", "design": {"channel": "GaN", "host": "Al", "guest": "B", "share": 0.5, "nitrogen": 0}, "what": "one cell of amorphous AlBO₃", "formula": "Al26B26O78", "method": "Quenched from the melt with the learned potential PET-MAD, which also gave the vibrations, and relaxed with its cell in r²SCAN (our DFT code). The gap with vibrations is from one snapshot, so its difference from the gap at rest is noisy. A gap is at Γ. It passes over one filled level for every 20 anions, and up to as many empty ones that are spread over fewer than ten atoms. The optical permittivity is from r²SCAN in VASP.", "check_against_measurements": {"summary": "Barriers for holes were compared with 18 photoemission values from three groups, mostly of simple oxides on GaN. A change of insulator within one group's values was 0.63 eV off, against 1.03 eV for predicting no change, but among the metal oxides alone it was hardly better than predicting no change. Barriers for electrons failed the same check (1.6 eV off, no better than no change), and oxynitrides, the interface's own dipole and the other properties are unchecked.", "properties": {"barrier for holes": {"bar": "missed, with an error in a change of 0.63 eV, where 0.5 was allowed and predicting no change gives 1.03", "least_change_taken_as_resolved": "0.65 eV"}}, "failed": {"barrier for electrons": "an error in a change of 1.63 eV, against a bar of 0.50 and 1.60 for predicting no change"}}, "known_limit": "Against 12 measured cases on GaN and SiC, ten of this method's conduction edges were within about 0.8 eV, as often high as low. MgO's was about 3 eV too low, and that of an oxide of Al and Ti 1.5 eV too high. So a change in the barrier for electrons between insulators was no better than predicting none.", "caveats": ["By our own rule, a cell is partly crystallised if its cations' strongest Bragg peak is over half a perfect crystal's. Glassy ones have 0.15 to 0.4 of it, and some lie between.", "The hybrid's gaps of these glasses can miss those of real films by about 2 eV either way. Silica's is 9.9 eV against a measured 8.9 (Afanas'ev and Stesmans, 2000), and MgO's barriers on GaN are 2.3 eV for holes and 0.1 for electrons, against a measured 1.2 and 2.8 (Supardan and colleagues, 2019)."], "quench_ps": 14.1, "partly_crystallised": false, "density_g_cm3": 2.239, "optical_permittivity_zz": 2.269, "gap_ev": {"r2scan": 5.013, "hse06": 6.128, "dielectric_dependent_pbe0": 8.807, "dielectric_dependent_pbe0_with_vibrations": 8.503}, "cations": {"Al": {"anions_around": 4.231, "median_bond_angstrom": 1.79}, "B": {"anions_around": 3.038, "median_bond_angstrom": 1.378}}, "largest_force_left_ev_angstrom": 0.046, "structure_from_learned_potential": {"lattice_angstrom": [[11.836, 0.0, 0.0], [0.0, 11.836, 0.0], [0.0, 0.0, 11.836]], "sites_fractional": [["Al", 0.8761, 0.6544, 0.4121], ["Al", 0.1158, 0.5401, 0.7943], ["B", 0.091, 0.2072, 0.2066], ["O", 0.4829, 0.7041, 0.8417], ["O", 0.9387, 0.2986, 0.7162], ["Al", 0.9175, 0.1659, 0.0412], ["B", 0.7353, 0.56, 0.2606], ["Al", 0.8166, 0.7313, 0.9564], ["O", 0.2718, 0.0846, 0.6442], ["O", 0.7547, 0.701, 0.4805], ["O", 0.7488, 0.3308, 0.2181], ["Al", 0.6046, 0.4363, 0.8987], ["O", 0.393, 0.3697, 0.0916], ["O", 0.7515, 0.2215, 0.7159], ["O", 0.4874, 0.1379, 0.7676], ["O", 0.5611, 0.8646, 0.2839], ["O", 0.8952, 0.6734, 0.059], ["B", 0.4579, 0.8191, 0.8517], ["B", 0.4822, 0.2519, 0.7989], ["O", 0.813, 0.6896, 0.8111], ["Al", 0.2143, 0.5059, 0.5312], ["O", 0.6414, 0.5046, 0.577], ["O", 0.5162, 0.9005, 0.0955], ["O", 0.6306, 0.5258, 0.7773], ["O", 0.3378, 0.6937, 0.6551], ["Al", 0.7741, 0.4031, 0.0875], ["O", 0.3437, 0.8373, 0.8655], ["O", 0.9659, 0.5438, 0.4825], ["O", 0.4236, 0.1351, 0.0783], ["B", 0.2891, 0.9398, 0.4339], ["O", 0.224, 0.6186, 0.8616], ["O", 0.1822, 0.9515, 0.8951], ["O", 0.5096, 0.6972, 0.4686], ["Al", 0.9864, 0.1637, 0.6385], ["O", 0.8398, 0.877, 0.9512], ["O", 0.5595, 0.2456, 0.3619], ["B", 0.188, 0.0446, 0.5751], ["O", 0.5375, 0.8966, 0.8385], ["O", 0.2969, 0.0188, 0.3497], ["Al", 0.8817, 0.2914, 0.2765], ["Al", 0.7287, 0.8077, 0.5866], ["O", 0.8135, 0.038, 0.0755], ["B", 0.5385, 0.8235, 0.1786], ["Al", 0.6308, 0.6091, 0.476], ["O", 0.9641, 0.0413, 0.9597], ["O", 0.6934, 0.0318, 0.7451], ["O", 0.7412, 0.0728, 0.5067], ["Al", 0.3861, 0.168, 0.6474], ["B", 0.9096, 0.9428, 0.6902], ["Al", 0.0438, 0.2853, 0.8298], ["O", 0.0595, 0.6651, 0.2312], ["Al", 0.3606, 0.7048, 0.5141], ["B", 0.8154, 0.152, 0.4625], ["Al", 0.0648, 0.015, 0.8435], ["O", 0.9134, 0.631, 0.6483], ["Al", 0.5202, 0.8387, 0.4172], ["O", 0.7979, 0.1833, 0.3495], ["O", 0.6463, 0.123, 0.1609], ["B", 0.8215, 0.3138, 0.7086], ["O", 0.9905, 0.6044, 0.8314], ["O", 0.0881, 0.0943, 0.5612], ["O", 0.0007, 0.9199, 0.7513], ["O", 0.1928, 0.7397, 0.0857], ["B", 0.2927, 0.9375, 0.8944], ["O", 0.9748, 0.7622, 0.3953], ["B", 0.7706, 0.1064, 0.7162], ["O", 0.779, 0.2222, 0.0305], ["Al", 0.6677, 0.2186, 0.2723], ["Al", 0.5815, 0.0341, 0.8368], ["O", 0.0709, 0.15, 0.7785], ["B", 0.3407, 0.1107, 0.9988], ["Al", 0.211, 0.6114, 0.013], ["O", 0.8491, 0.5931, 0.2774], ["O", 0.2111, 0.9453, 0.5163], ["O", 0.9222, 0.4273, 0.1265], ["B", 0.9071, 0.6425, 0.7666], ["O", 0.366, 0.0235, 0.9274], ["O", 0.9501, 0.3858, 0.3586], ["O", 0.3928, 0.2971, 0.7334], ["O", 0.1445, 0.2981, 0.1561], ["B", 0.2534, 0.1137, 0.297], ["O", 0.9712, 0.2021, 0.1863], ["O", 0.2685, 0.6125, 0.4509], ["O", 0.3998, 0.4913, 0.7838], ["O", 0.8796, 0.0652, 0.6945], ["O", 0.6312, 0.0758, 0.9734], ["B", 0.7175, 0.1211, 0.0543], ["B", 0.8693, 0.9739, 0.993], ["O", 0.7361, 0.4325, 0.954], ["O", 0.8977, 0.2, 0.5201], ["B", 0.9962, 0.5757, 0.5946], ["B", 0.4116, 0.4742, 0.053], ["B", 0.0478, 0.7579, 0.3126], ["O", 0.3382, 0.5588, 0.0543], ["O", 0.1257, 0.4025, 0.8393], ["O", 0.639, 0.7399, 0.6739], ["B", 0.1396, 0.7483, 0.1808], ["B", 0.0183, 0.44, 0.4285], ["O", 0.9993, 0.2736, 0.9721], ["O", 0.1232, 0.417, 0.4555], ["O", 0.2513, 0.1792, 0.0072], ["O", 0.7073, 0.5362, 0.1489], ["O", 0.4463, 0.2076, 0.5235], ["O", 0.6358, 0.9002, 0.5021], ["O", 0.6706, 0.6894, 0.957], ["O", 0.1283, 0.8293, 0.266], ["O", 0.2949, 0.4255, 0.6219], ["Al", 0.6385, 0.6799, 0.8051], ["Al", 0.312, 0.2548, 0.1277], ["O", 0.8493, 0.8763, 0.6246], ["O", 0.523, 0.5032, 0.0098], ["B", 0.3607, 0.4144, 0.7117], ["O", 0.6622, 0.5511, 0.3444], ["O", 0.1006, 0.5506, 0.6372], ["Al", 0.5371, 0.0425, 0.0912], ["O", 0.5493, 0.0606, 0.4387], ["Al", 0.6048, 0.6184, 0.0696], ["Al", 0.3574, 0.6363, 0.7851], ["B", 0.645, 0.0151, 0.4815], ["Al", 0.0546, 0.3831, 0.0609], ["O", 0.3697, 0.8517, 0.4434], ["O", 0.1372, 0.1225, 0.2674], ["O", 0.095, 0.5257, 0.0597], ["O", 0.3215, 0.1966, 0.2637], ["O", 0.5412, 0.7106, 0.1591], ["Al", 0.9607, 0.5799, 0.143], ["O", 0.7784, 0.4179, 0.6945], ["B", 0.5155, 0.1767, 0.4401], ["O", 0.5489, 0.3049, 0.8677], ["B", 0.681, 0.4818, 0.6787]]}, "structure_after_r2scan": {"lattice_angstrom": [[11.833, -0.01, -0.038], [-0.01, 11.637, 0.09], [-0.038, 0.09, 12.011]], "sites_fractional": [["Al", 0.8742, 0.6482, 0.4087], ["Al", 0.1152, 0.5392, 0.7901], ["B", 0.0935, 0.2069, 0.2082], ["O", 0.4822, 0.7039, 0.8404], ["O", 0.9379, 0.298, 0.7195], ["Al", 0.9205, 0.1659, 0.0427], ["B", 0.7337, 0.5554, 0.2573], ["Al", 0.8155, 0.7302, 0.953], ["O", 0.2768, 0.0867, 0.6398], ["O", 0.7544, 0.6937, 0.4792], ["O", 0.7506, 0.3307, 0.2186], ["Al", 0.6032, 0.4389, 0.899], ["O", 0.3801, 0.38, 0.083], ["O", 0.752, 0.2169, 0.7194], ["O", 0.4926, 0.137, 0.7677], ["O", 0.5622, 0.865, 0.285], ["O", 0.8948, 0.675, 0.0565], ["B", 0.4576, 0.8193, 0.8561], ["B", 0.4835, 0.2515, 0.8009], ["O", 0.8133, 0.6891, 0.8101], ["Al", 0.2127, 0.5069, 0.5346], ["O", 0.6369, 0.501, 0.5774], ["O", 0.5115, 0.9089, 0.1011], ["O", 0.6269, 0.5259, 0.775], ["O", 0.3399, 0.6945, 0.6546], ["Al", 0.7736, 0.3964, 0.0839], ["O", 0.3426, 0.8362, 0.8674], ["O", 0.9621, 0.5378, 0.4846], ["O", 0.4226, 0.145, 0.0696], ["B", 0.2936, 0.9424, 0.4358], ["O", 0.218, 0.6246, 0.857], ["O", 0.1779, 0.9454, 0.8996], ["O", 0.5101, 0.6932, 0.4668], ["Al", 0.987, 0.1639, 0.6403], ["O", 0.831, 0.879, 0.9515], ["O", 0.5657, 0.243, 0.365], ["B", 0.1905, 0.0465, 0.5743], ["O", 0.5383, 0.8977, 0.8513], ["O", 0.3046, 0.0224, 0.3522], ["Al", 0.8853, 0.2925, 0.2736], ["Al", 0.7323, 0.8017, 0.5841], ["O", 0.8139, 0.0404, 0.0759], ["B", 0.5398, 0.8276, 0.1797], ["Al", 0.6294, 0.6012, 0.4705], ["O", 0.9624, 0.0399, 0.9604], ["O", 0.6974, 0.0235, 0.7488], ["O", 0.7419, 0.0752, 0.5078], ["Al", 0.3916, 0.1702, 0.6478], ["B", 0.9105, 0.9359, 0.6898], ["Al", 0.046, 0.2832, 0.8308], ["O", 0.0584, 0.6617, 0.2287], ["Al", 0.3625, 0.7042, 0.5155], ["B", 0.8181, 0.1545, 0.4644], ["Al", 0.0606, 0.009, 0.846], ["O", 0.9074, 0.623, 0.6492], ["Al", 0.5226, 0.8378, 0.4165], ["O", 0.8036, 0.1824, 0.3509], ["O", 0.647, 0.1273, 0.1602], ["B", 0.8207, 0.3121, 0.7111], ["O", 0.9875, 0.5954, 0.8295], ["O", 0.089, 0.0951, 0.5655], ["O", 0.9968, 0.9109, 0.7571], ["O", 0.1843, 0.7451, 0.0825], ["B", 0.2889, 0.9361, 0.8973], ["O", 0.9753, 0.7559, 0.3916], ["B", 0.773, 0.1005, 0.7176], ["O", 0.7827, 0.229, 0.0341], ["Al", 0.672, 0.2169, 0.2753], ["Al", 0.5874, 0.0347, 0.84], ["O", 0.0697, 0.1458, 0.7803], ["B", 0.3353, 0.1141, 0.997], ["Al", 0.2065, 0.6186, 0.0067], ["O", 0.8475, 0.5898, 0.2748], ["O", 0.213, 0.9478, 0.5139], ["O", 0.9222, 0.4247, 0.1267], ["B", 0.9043, 0.6368, 0.7657], ["O", 0.36, 0.0251, 0.9286], ["O", 0.9569, 0.3846, 0.3547], ["O", 0.3931, 0.2966, 0.7365], ["O", 0.1456, 0.3002, 0.1576], ["B", 0.2593, 0.1163, 0.2963], ["O", 0.9741, 0.1995, 0.186], ["O", 0.2668, 0.6146, 0.4536], ["O", 0.3925, 0.492, 0.7893], ["O", 0.8809, 0.0607, 0.6921], ["O", 0.6335, 0.0825, 0.9744], ["B", 0.7187, 0.1256, 0.0564], ["B", 0.8659, 0.9746, 0.9933], ["O", 0.7348, 0.4364, 0.954], ["O", 0.8979, 0.2046, 0.5237], ["B", 0.9918, 0.5717, 0.5949], ["B", 0.4074, 0.4847, 0.0448], ["B", 0.048, 0.7535, 0.3104], ["O", 0.3402, 0.5762, 0.0418], ["O", 0.1328, 0.3986, 0.8292], ["O", 0.64, 0.745, 0.6753], ["B", 0.1362, 0.7488, 0.1787], ["B", 0.0196, 0.4364, 0.4305], ["O", 0.0016, 0.2753, 0.9718], ["O", 0.1237, 0.414, 0.4617], ["O", 0.2437, 0.1795, 0.0089], ["O", 0.7061, 0.5339, 0.1469], ["O", 0.4548, 0.2171, 0.5287], ["O", 0.6417, 0.8962, 0.498], ["O", 0.6698, 0.6894, 0.9531], ["O", 0.1277, 0.8277, 0.2647], ["O", 0.2944, 0.4262, 0.6249], ["Al", 0.6368, 0.6818, 0.8037], ["Al", 0.3091, 0.2588, 0.1235], ["O", 0.8541, 0.8707, 0.6197], ["O", 0.5219, 0.5062, 0.0073], ["B", 0.3571, 0.415, 0.7165], ["O", 0.6616, 0.5445, 0.3412], ["O", 0.0983, 0.5524, 0.6357], ["Al", 0.5357, 0.0516, 0.0883], ["O", 0.5469, 0.0593, 0.4511], ["Al", 0.6064, 0.6198, 0.0674], ["Al", 0.3536, 0.6401, 0.7858], ["B", 0.6469, 0.0141, 0.4847], ["Al", 0.0548, 0.3833, 0.0623], ["O", 0.3736, 0.8531, 0.4471], ["O", 0.1417, 0.1234, 0.2714], ["O", 0.0944, 0.5271, 0.0557], ["O", 0.3267, 0.1987, 0.2569], ["O", 0.548, 0.7143, 0.1559], ["Al", 0.9582, 0.5794, 0.1414], ["O", 0.7747, 0.4164, 0.6967], ["B", 0.5198, 0.179, 0.4467], ["O", 0.5483, 0.305, 0.8706], ["B", 0.6774, 0.4807, 0.6789]]}, "run_times": ["r²SCAN and HSE06 on the channel's crystal in our DFT code (4 atoms): 11 s on 16 vCPUs (Intel Xeon).", "melt, quench and vibrations of the glass with PET-MAD, 6 runs (130 atoms): 977 to 2,703 s each on 4 vCPUs (AMD EPYC, Intel Xeon).", "r²SCAN relaxation of the glass in our DFT code, 6 runs (130 atoms): 220 to 573 s each on 16 vCPUs (AMD EPYC, Intel Xeon).", "levels of the glass in our DFT code, once with HSE06 and twice with dielectric-dependent PBE0, 6 runs (130 atoms): 246 to 554 s each on 16 vCPUs (AMD EPYC, Intel Xeon).", "melt and quench of the insulator on the channel with PET-MAD, 10 runs (312 atoms): 1,243 to 1,884 s each on 16 vCPUs (AMD EPYC).", "r²SCAN relaxation of the stack in our DFT code, 10 runs (402 atoms): 347 to 809 s each on 16 vCPUs (AMD EPYC, Intel Xeon)."]}